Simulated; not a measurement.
{"formula": "ScIr3B2", "space_group": "P6/mmm", "property": "surface energy and work function", "of": {"face": "(1 0 -1 0)", "termination": "half a plane of ScIr, with B at 1.60 Å beneath it as cut"}, "method": {"name": "r²SCAN on a slab", "program": "dft", "known_error": "In our r²SCAN tests on four faces of Fe and Ni, work functions were 0.25 to 1.0 eV too low, and Fe's mean surface energy matched measurement; other magnets' are untested."}, "notes": ["The slab was started in the crystal's magnetic order, and no other was tried at the face.", "The surface stress is rough: in our test on one face of a metal, it went from 0.8 to 1.9 N/m with the mesh and the thickness.", "The cut leaves half of one plane on each side, and a face that ends in a whole plane can have very different values.", "The cut breaks 37.3 Sc–Ir (3.13 Å), 18.7 Sc–B (3.20 Å), 12.4 Ir–B (2.16 Å) and 12.4 Ir–Ir (2.77 Å) bonds per nm², for the two new faces together.", "The slab is bare and stoichiometric. A learned potential (PET-OMat) chose its cut and starting positions, from which r²SCAN relaxed it. A reconstruction may have been missed, and no other thickness was tried.", "The values leave out spin–orbit coupling.", "The remaining notes are on the crystal's structure and ground state.", "r²SCAN can give a metal moments that are too large, or that the real one lacks, and can choose the wrong order."], "caution": "The crystal's structure or ground state is in some doubt; see the notes after the results.", "values": {"surface_energy_J_per_m2": 2.31, "work_function_eV": 4.3, "tensile_surface_stress_averaged_over_directions_N_per_m": 0.0, "outer_atoms_move_out_from_slab_middle_A": {"Sc": -0.41, "Ir": 0.01}}, "structure": {"cell": {"a": 5.54, "c": 2.901}, "sites": [["Sc", "1a", 0, 0, 0], ["Ir", "3g", 0.5, 0, 0.5], ["B", "2c", "1/3", "2/3", 0]], "relaxed_in": "r²SCAN", "starting_structure": "a calculated one from the Materials Project", "slab": {"atoms": 48, "thickness_A": 19.2, "surface_cell": {"a": 2.9, "b": 11.08, "gamma": 90.0}}}, "ground_state": {"method": "r²SCAN", "program": "dft", "energy_above_hull_meV_per_atom": 57, "magnetic_order": "antiferromagnetic", "kind_of_order_is_decided_in_this_method": false}, "notes_on_the_results": {"notes": ["Another cut of this face gives 2.3 J/m², as the mean of its two sides.", "Another cut of this face gives 2.06 J/m², as the mean of its two sides.", "The remaining notes are on the crystal's structure and ground state.", "The magnetic order is undecided, since the lowest states are too close to rank with confidence."]}, "run_times": {"this_property": ["The learned potential PET-OMat, first guess at the structure, which DFT may not use (12 atoms): 7 s on 4 vCPUs (Intel Xeon).", "The learned potential PET-OMat, screening and relaxations of candidate slabs, 3 runs (at most 96 atoms): from 44 s (1 face) to 3.3 min (10 faces) on 16 vCPUs (Intel Xeon), summing to 5.4 min.", "r²SCAN relaxation in a fixed cell, 9 runs (spin-polarised, cell with vacuum): from 76 s (24 atoms, 91 k-points, 5 steps) to 13 min (72 atoms, 20 k-points, 10 steps) on 16 vCPUs (AMD EPYC), summing to 60 min.", "r²SCAN single point, 13 runs: from 19 s (12 atoms, 1,380 k-points) to 4.4 min (48 atoms, 95 k-points, spin-polarised, cell with vacuum) on 16 vCPUs (AMD EPYC), summing to 21 min.", "Together these used 23 vCPU-hours.", "These runs were for 6 cuts of its faces together."]}}